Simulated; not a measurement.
{"formula": "K2Be2AmF8", "space_group": "R-3m", "property": "effective masses", "method": {"name": "r²SCAN without spin–orbit coupling or phonons, as the bare bands' conductivity masses, averaged over each edge's carriers at 300 K", "program": "The DFT code and BoltzTraP2 26.3.1"}, "notes": ["A carrier's mass is the harmonic mean over directions.", "The distance to the next band is the least at one k-point, among the states within 0.1 eV of the edge.", "A density-of-states mass is that of one band with both spins which would hold as many carriers.", "The moments are held in their order, which a real crystal may have lost at 300 K. Another order, even of nearly the same energy, can halve or double a heavy mass.", "Values are capped at 50 mₑ. A heavier mass is only rough, and the interpolation's noise can make it far too light.", "In reality an actinide's 5f bands are much changed by spin–orbit coupling and by correlation, which are left out, so the figures for any edge that is made of them are only a rough guide.", "Coordinates of k are in the reciprocal axes of the conventional cell.", "The remaining notes are on the crystal's structure and ground state.", "Nearly all the compounds of Am from which the hull is built are copies of like elements' compounds, so a missing competing phase is likelier than usual.", "In our tests against measurement, r²SCAN bound trivalent americium too weakly, by about 0.8 eV for each Am atom, and tetravalent by 0.4. So it can make americium divalent where it really isn't.", "r²SCAN puts the filled 5f levels of americium too high and the empty ones too low, so the real gap may be much wider than r²SCAN's, as it was by 1.5 to 2 eV in our tests of three dioxides.", "The ground state's two gaps alone don't show whether spin–orbit coupling has inverted the bands.", "With spin–orbit coupling a gap in r²SCAN is usually too narrow, unless the bands are inverted, so it needn't be nearer the real one than the gap without.", "r²SCAN can choose the wrong magnetic order, or give one to a crystal that really has none."], "caution": "Some of these results are doubtful; see the notes after them.", "values": {"electron_mass_mₑ": 0.56, "electron_masses_by_direction_mₑ": {"in the ab plane": 0.49, "along c": 0.81}, "electron_density_of_states_mass_mₑ": 0.36, "effective_density_of_conduction_states_at_300_K_per_cm3": 5.4e+18, "conduction_bottom_at": "Γ", "distance_to_the_next_conduction_band_of_its_spin_eV": 2.24, "distance_to_the_conduction_bottom_of_the_other_spin_eV": 0.56, "hole_mass_mₑ": "over 50", "hole_masses_by_direction_mₑ": {"in the ab plane": "over 50", "along c": "over 50"}, "hole_density_of_states_mass_mₑ": 33, "effective_density_of_valence_states_at_300_K_per_cm3": 4.7e+21, "valence_top_at": "zone-boundary point k = (0.5, 0, 0.5)", "distance_to_the_next_valence_band_of_its_spin_eV": 0.0, "distance_to_the_valence_top_of_the_other_spin_eV": "over 3"}, "structure": {"cell": {"a": 5.393, "c": 20.58}, "sites": [["K", "6c", 0, 0, 0.2025], ["Be", "6c", 0, 0, 0.4042], ["Am", "3a", 0, 0, 0], ["F", "6c", 0, 0, 0.329], ["F", "18h", 0.1566, 0.8434, 0.5711]], "relaxed_in": "r²SCAN", "starting_structure": "a guess, made by putting other elements into another crystal's structure, with its cell estimated from like compounds, by learned potentials and a fit to DFT's volumes"}, "ground_state": {"method": "r²SCAN", "program": "dft", "energy_above_hull_meV_per_atom": 0, "magnetic_order": "ferromagnetic", "kind_of_order_is_decided_in_this_method": false}, "notes_on_the_results": {"notes": ["Spin–orbit coupling, which is left out, takes much of r²SCAN's gap, so the real masses may be far from these, and even several times lighter.", "Holes, whose edge lies at the zone-boundary point k = (0.5, 0, 0.5): 87 mₑ in the ab plane and 610 along c, with a harmonic mean of 120. Their density-of-states mass, that of one band with both spins which would hold as many carriers as all their valleys do, is 32.7 mₑ. At the edge's own wavevector, the next band of its spin lies 0.08 eV lower. Among the states within 0.1 eV of the edge, that vertical distance falls to zero. The other spin's edge lies about 6.75 eV lower.", "The gap of these bands, 0.86 eV, is well under HSE06's, 2.46, so their edges may be other states than the real ones, or have other shapes.", "The remaining notes are on the crystal's structure and ground state.", "The magnetic order is undecided, since the lowest states are too close to rank with confidence.", "The gap depends on the order: in r²SCAN and on the same k-points, another state, with opposed spins and no net moment, has a gap that is 0.15 eV wider."], "on_the_method": {"known_error": "We have no test on magnets or on bands as narrow as its holes', whose masses depend strongly on the functional, and whose real carriers often hop as small polarons."}}, "run_times": {"this_property": ["r²SCAN single point with band energies, 5 runs (13 atoms, 242 k-points, spin-polarised): from 13 s (bands at 71 k-points) to 64 s (bands at 320 k-points) on 16 vCPUs, summing to 2.6 min.", "BoltzTraP2, band interpolation and Boltzmann transport (13 atoms, 8 bands, 144 irreducible k-points): 5 s on 4 vCPUs (AMD EPYC).", "Together these used 43 vCPU-minutes."]}}